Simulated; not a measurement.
{"material": "amorphous SiO₂/largely crystalline HfO₂ with an oxide layer of 75% Ga and 25% Y", "family": "dipole layers between amorphous silica and largely crystalline hafnia", "design": {"dopant": "Ga", "codopant": "Y", "share": 25}, "added_cations_1e14_per_cm2": {"Ga": 5.44, "Y": 1.81}, "method": "Learned potentials made this structure. NEP89 quenched the two films, and PET-MAD relaxed them, and then, with every mass set to 25 u, melted the middle of the stack at 5000 K, held it at 3200 K for 4.5 ps, cooled it to 1400 K in 9 ps and then to 100 K, and relaxed it. r²SCAN at 500 eV (PAW, Γ point, dipole correction) then relaxed it for up to 12 steps, towards 0.12 eV/Å. Atoms tagged 0 stayed where the potentials put them, and those tagged 2 moved as one body. The undoped stacks' and crystalline oxides' values were calculated beforehand in the DFT code, with the same PAW files. A threshold shift is the vacuum step of a blank, which is the same stack with a layer of HfO₂, less this stack's.", "check_against_measurements": "This method missed its check: for six elements, differences between mean shifts were 0.32 V off, where 0.25 was allowed and predicting no change gives 0.44. That supports a large change's direction, and not its size. The other quantities are unchecked. No measured shift was compared for Ga. Measured with Y alone, in other stacks: −0.14 V for 0.1 nm of its oxide, and −0.22 V for 0.7 nm (Zheng et al., IEEE Transactions on Electron Devices, 2022).", "limits": "There is no silicon channel, gate metal or fixed charge, and the layer was put at the interface by hand. The potentials have no explicit long-range electrostatics. PET-MAD's energies favour large dipoles more than r²SCAN's do, so it probably exaggerates differences between layers. The slab's free faces can set its gap. The melt's height is fixed by an assumed volume for each oxide, which the added thickness mostly repeats.", "note": "This is one small glass. Its step scatters from glass to glass by 0.6 to 1.2 V, depending on the layer, so only the mean of many is a prediction. A state's shares are as the DFT code divides it among the atoms, and another division would give other shares.", "zero_of_the_shifts": "The blank only adds HfO₂ to HfO₂, which should shift nothing, yet its vacuum step lies 0.26 ± 0.05 V from that of the stack with no layer, for an unknown cause. So the zero of these shifts is unsure by about that much, and those from the blank were mostly more negative than the measured ones. This layer's mean shift is negative from the blank and positive from the stack with no layer, so the calculation doesn't show which way it moves a threshold.", "threshold_shift_of_all_cells_V": {"mean": -0.03, "standard_error": 0.063, "cells": 128, "mean_from_the_stack_with_no_layer": 0.234}, "r2SCAN": {"vacuum_step_hafnia_less_silica_eV": -1.048, "slab_gap_eV": 3.722, "highest_filled_state_shares": {"O": 0.95, "Si": 0.0, "Hf": 0.05, "Ga": 0.0, "Y": 0.0}, "lowest_empty_state_shares": {"O": 0.57, "Si": 0.04, "Hf": 0.09, "Ga": 0.28, "Y": 0.01}, "threshold_shift_V": -0.007, "largest_force_left_eV_per_angstrom": 0.077, "dopants": {"Ga": {"effective_coordination_number": 3.8, "oxygen_bond_angstrom": 1.847, "share_of_its_oxygens_on_Si": 0.37, "share_of_its_oxygens_on_Hf": 0.53}, "Y": {"effective_coordination_number": 4.99, "oxygen_bond_angstrom": 2.248, "share_of_its_oxygens_on_Si": 0.64, "share_of_its_oxygens_on_Hf": 0.45}}, "Si_O_Si_bridges": 40, "oxygens_on_one_Si": 16, "O_O_bonds": 0}, "structure_from_the_learned_potentials": {"cell_angstrom": [10.5, 10.5, 29.0], "elements": "O Si O O O Si Si Si Si O O Si O O Si O O Si O O O Si O O O O O Si Si Si O O O O O Si O Si O Si O O O Si Si O O O Si Si O O Si O Si O O O O O O Si O O Si O O O O O O Si Hf O O Hf O Hf O Hf O O Hf O Hf O O O O O Hf Hf Hf O O Hf O O O Hf O Hf O Hf O O O O Hf Hf Hf Hf O Hf O O O Hf O O O O O Hf O Hf O O O O Hf O O O O Hf O O O O O Hf O O O O Ga Ga O O Ga O Y O O Ga Ga O O O Ga Y O O", "tags": "00010110100001111010110111100011010001011100000110011110100001100101011122221121112222111111222122112222111122111222211221212211111221112122221111111111111111111111", "positions_angstrom": [[9.705, 2.914, 5.386], [5.353, 4.503, 6.797], [2.316, 9.972, 5.911], [5.858, 4.085, 10.911], [0.91, 6.389, 7.727], [7.969, 8.82, 13.31], [0.31, 0.072, 17.563], [0.956, 6.766, 6.128], [4.141, 7.601, 13.152], [6.154, 0.969, 7.993], [7.594, 1.298, 5.824], [10.492, 2.656, 8.537], [0.578, 3.699, 7.441], [7.483, 8.862, 9.928], [6.73, 9.856, 10.93], [1.669, 7.35, 10.069], [2.283, 10.237, 10.358], [9.18, 1.547, 6.163], [6.635, 9.248, 12.432], [6.654, 5.392, 6.418], [1.508, 0.432, 12.766], [2.86, 10.304, 11.872], [1.204, 1.643, 8.914], [3.828, 0.997, 12.39], [9.687, 10.29, 16.464], [7.691, 0.689, 10.982], [0.993, 2.452, 14.222], [7.882, 5.614, 7.423], [3.874, 9.891, 6.448], [2.011, 6.292, 8.912], [3.386, 8.877, 12.407], [6.595, 6.333, 10.102], [5.508, 2.968, 6.28], [2.121, 8.919, 15.331], [10.183, 0.298, 5.813], [0.75, 9.684, 6.376], [4.953, 0.424, 5.745], [7.827, 7.33, 9.668], [9.308, 1.839, 7.761], [0.77, 4.216, 10.746], [10.195, 10.451, 10.301], [1.574, 3.043, 11.681], [0.666, 5.363, 5.304], [6.073, 1.426, 6.427], [3.725, 6.947, 6.61], [9.153, 5.271, 6.579], [5.13, 4.514, 8.418], [1.953, 4.824, 9.765], [0.812, 1.936, 12.701], [10.303, 4.247, 6.12], [4.221, 5.457, 6.152], [10.128, 3.461, 9.885], [1.029, 0.076, 9.36], [10.322, 0.953, 18.807], [6.31, 4.822, 9.534], [3.804, 10.355, 8.012], [9.81, 1.784, 12.175], [2.442, 7.147, 5.674], [4.506, 8.368, 6.373], [0.769, 9.697, 8.01], [0.193, 8.203, 5.911], [8.838, 8.899, 16.156], [9.12, 9.805, 12.666], [7.91, 7.113, 8.074], [4.909, 0.551, 8.962], [5.07, 8.152, 14.388], [7.689, 4.542, 8.644], [4.293, 1.879, 9.626], [3.37, 6.848, 8.206], [1.676, 0.812, 16.954], [9.208, 6.994, 10.343], [9.205, 0.415, 11.505], [0.894, 6.525, 23.257], [0.885, 2.523, 21.689], [0.893, 5.048, 21.873], [4.392, 1.271, 23.269], [9.63, 8.47, 19.927], [0.999, 7.775, 19.5], [2.643, 5.375, 23.689], [2.426, 5.067, 18.024], [2.586, 3.819, 19.971], [2.634, 1.262, 19.619], [6.141, 3.934, 22.163], [6.144, 0.123, 23.696], [0.89, 1.268, 23.269], [7.89, 10.302, 21.875], [9.849, 3.757, 20.011], [6.931, 1.62, 15.783], [0.538, 6.158, 18.311], [0.954, 3.585, 17.978], [4.201, 4.373, 15.419], [4.25, 2.648, 19.564], [7.892, 6.524, 23.26], [4.388, 7.772, 21.682], [0.892, 10.303, 21.868], [0.98, 7.387, 14.478], [2.64, 2.565, 23.644], [7.887, 2.524, 21.684], [7.614, 4.608, 13.166], [0.891, 2.414, 19.624], [6.144, 7.814, 23.637], [7.891, 1.273, 23.268], [4.393, 10.299, 21.88], [2.642, 3.933, 22.168], [4.169, 10.307, 16.093], [6.154, 4.485, 16.179], [4.772, 1.191, 18.221], [3.765, 6.207, 16.674], [6.141, 9.186, 22.165], [9.641, 9.189, 22.154], [4.428, 7.734, 19.636], [3.113, 10.376, 18.227], [0.082, 5.311, 11.701], [4.392, 6.519, 23.264], [2.635, 7.817, 23.634], [9.634, 2.569, 23.645], [7.887, 7.774, 21.674], [9.577, 4.559, 18.22], [4.146, 8.658, 17.891], [9.643, 5.379, 23.687], [4.391, 5.048, 21.874], [4.626, 4.181, 13.471], [9.642, 7.82, 23.624], [3.859, 8.102, 15.912], [4.388, 2.52, 21.684], [2.64, 9.185, 22.16], [7.845, 9.172, 14.89], [4.257, 4.006, 17.984], [2.726, 9.066, 20.011], [6.142, 8.917, 20.037], [7.759, 7.837, 19.344], [9.643, 0.125, 23.685], [6.142, 5.373, 23.688], [9.95, 7.816, 15.713], [7.997, 8.538, 17.499], [6.308, 4.77, 18.302], [2.637, 0.122, 23.688], [2.989, 6.812, 14.076], [7.891, 5.052, 21.872], [0.894, 7.774, 21.671], [6.139, 2.565, 23.638], [9.64, 3.936, 22.168], [7.819, 3.479, 17.975], [8.194, 5.931, 18.711], [0.586, 7.974, 12.742], [5.31, 10.118, 10.235], [9.073, 5.629, 13.106], [5.987, 5.14, 12.559], [5.917, 3.747, 19.986], [4.957, 6.62, 12.203], [0.268, 7.214, 11.159], [0.048, 5.503, 14.243], [2.566, 0.727, 14.935], [3.988, 2.395, 15.578], [8.338, 7.287, 13.071], [0.524, 3.995, 15.208], [7.642, 3.224, 16.104], [1.129, 9.231, 18.081], [5.881, 6.568, 19.035], [9.436, 3.83, 16.128], [5.291, 1.275, 16.382], [4.011, 2.898, 11.381], [2.785, 6.533, 19.406], [2.133, 4.529, 15.904]]}, "structure_after_r2SCAN": {"cell_angstrom": [10.5, 10.5, 29.0], "elements": "O Si O O O Si Si Si Si O O Si O O Si O O Si O O O Si O O O O O Si Si Si O O O O O Si O Si O Si O O O Si Si O O O Si Si O O Si O Si O O O O O O Si O O Si O O O O O O Si Hf O O Hf O Hf O Hf O O Hf O Hf O O O O O Hf Hf Hf O O Hf O O O Hf O Hf O Hf O O O O Hf Hf Hf Hf O Hf O O O Hf O O O O O Hf O Hf O O O O Hf O O O O Hf O O O O O Hf O O O O Ga Ga O O Ga O Y O O Ga Ga O O O Ga Y O O", "tags": "00010110100001111010110111100011010001011100000110011110100001100101011122221121112222111111222122112222111122111222211221212211111221112122221111111111111111111111", "positions_angstrom": [[9.705, 2.914, 5.386], [5.353, 4.503, 6.797], [2.316, 9.972, 5.911], [5.886, 4.059, 10.9], [0.91, 6.389, 7.727], [7.956, 8.808, 13.272], [0.315, 0.072, 17.468], [0.956, 6.766, 6.128], [4.145, 7.568, 13.09], [6.154, 0.969, 7.993], [7.594, 1.298, 5.824], [10.492, 2.656, 8.537], [0.578, 3.699, 7.441], [7.494, 8.855, 9.914], [6.731, 9.848, 10.906], [1.661, 7.35, 10.063], [2.282, 10.219, 10.33], [9.18, 1.547, 6.163], [6.624, 9.236, 12.4], [6.654, 5.392, 6.418], [1.484, 0.407, 12.715], [2.846, 10.282, 11.843], [1.204, 1.643, 8.914], [3.802, 0.975, 12.396], [9.68, 10.31, 16.376], [7.68, 0.689, 10.959], [1.016, 2.434, 14.181], [7.882, 5.614, 7.423], [3.874, 9.891, 6.448], [2.011, 6.292, 8.912], [3.39, 8.86, 12.368], [6.589, 6.326, 10.089], [5.508, 2.968, 6.28], [2.146, 8.902, 15.279], [10.183, 0.298, 5.813], [0.75, 9.684, 6.376], [4.953, 0.424, 5.745], [7.824, 7.32, 9.665], [9.308, 1.839, 7.761], [0.778, 4.21, 10.735], [10.189, 10.458, 10.29], [1.576, 3.02, 11.649], [0.666, 5.363, 5.304], [6.073, 1.426, 6.427], [3.725, 6.947, 6.61], [9.153, 5.271, 6.579], [5.13, 4.514, 8.418], [1.952, 4.822, 9.751], [0.808, 1.92, 12.666], [10.303, 4.247, 6.12], [4.221, 5.457, 6.152], [10.126, 3.462, 9.88], [1.023, 0.077, 9.353], [10.331, 0.954, 18.714], [6.312, 4.813, 9.528], [3.804, 10.355, 8.012], [9.798, 1.783, 12.163], [2.442, 7.147, 5.674], [4.506, 8.368, 6.373], [0.769, 9.697, 8.01], [0.193, 8.203, 5.911], [8.837, 8.913, 16.088], [9.11, 9.795, 12.635], [7.91, 7.113, 8.074], [4.909, 0.551, 8.962], [5.102, 8.087, 14.316], [7.689, 4.542, 8.644], [4.302, 1.874, 9.638], [3.37, 6.848, 8.206], [1.686, 0.798, 16.858], [9.2, 6.96, 10.34], [9.191, 0.417, 11.488], [0.906, 6.511, 23.159], [0.897, 2.509, 21.591], [0.905, 5.034, 21.775], [4.403, 1.257, 23.171], [9.647, 8.463, 19.846], [1.01, 7.768, 19.408], [2.655, 5.36, 23.591], [2.441, 5.06, 17.968], [2.603, 3.808, 19.872], [2.648, 1.26, 19.524], [6.153, 3.92, 22.065], [6.155, 0.109, 23.598], [0.902, 1.254, 23.171], [7.901, 10.287, 21.777], [9.863, 3.745, 19.919], [6.94, 1.633, 15.68], [0.556, 6.151, 18.22], [0.964, 3.572, 17.882], [4.217, 4.35, 15.379], [4.27, 2.636, 19.46], [7.904, 6.51, 23.162], [4.4, 7.758, 21.584], [0.903, 10.289, 21.77], [0.992, 7.377, 14.433], [2.652, 2.551, 23.545], [7.899, 2.51, 21.585], [7.625, 4.6, 13.156], [0.906, 2.407, 19.53], [6.156, 7.8, 23.539], [7.903, 1.258, 23.169], [4.404, 10.285, 21.782], [2.653, 3.918, 22.069], [4.207, 10.281, 15.982], [6.175, 4.497, 16.1], [4.775, 1.174, 18.123], [3.779, 6.202, 16.618], [6.153, 9.172, 22.067], [9.652, 9.175, 22.055], [4.448, 7.73, 19.539], [3.108, 10.369, 18.144], [0.095, 5.294, 11.698], [4.404, 6.505, 23.166], [2.647, 7.803, 23.536], [9.646, 2.554, 23.547], [7.899, 7.76, 21.576], [9.589, 4.552, 18.137], [4.156, 8.662, 17.805], [9.654, 5.365, 23.589], [4.403, 5.034, 21.776], [4.641, 4.162, 13.429], [9.654, 7.805, 23.526], [3.889, 8.089, 15.84], [4.4, 2.506, 21.586], [2.652, 9.171, 22.061], [7.82, 9.167, 14.844], [4.273, 3.977, 17.876], [2.735, 9.064, 19.91], [6.148, 8.913, 19.943], [7.772, 7.83, 19.269], [9.655, 0.11, 23.587], [6.154, 5.358, 23.59], [9.952, 7.84, 15.638], [8.011, 8.543, 17.433], [6.331, 4.772, 18.22], [2.649, 0.108, 23.59], [2.989, 6.791, 14.006], [7.903, 5.037, 21.774], [0.906, 7.759, 21.573], [6.15, 2.551, 23.54], [9.652, 3.922, 22.07], [7.835, 3.47, 17.897], [8.209, 5.924, 18.631], [0.6, 7.992, 12.708], [5.31, 10.102, 10.217], [9.079, 5.627, 13.108], [6.007, 5.134, 12.533], [5.924, 3.745, 19.888], [4.949, 6.584, 12.135], [0.26, 7.195, 11.148], [0.066, 5.502, 14.228], [2.601, 0.697, 14.845], [4.003, 2.366, 15.491], [8.329, 7.276, 13.027], [0.554, 3.974, 15.172], [7.659, 3.225, 16.027], [1.117, 9.227, 17.992], [5.899, 6.572, 18.931], [9.446, 3.829, 16.05], [5.317, 1.25, 16.293], [4.037, 2.883, 11.403], [2.798, 6.53, 19.33], [2.158, 4.529, 15.837]]}, "run_times": ["melt and quench of 2 cells with the learned potential PET-MAD, 64 runs (164 atoms): 2,656 to 9,174 s each on 4 vCPUs (AMD EPYC, Intel Xeon).", "r²SCAN relaxation, 128 runs (164 atoms): 116 to 869 s each on 16 vCPUs (AMD EPYC, Intel Xeon).", "HSE06 single point, 4 runs (164 atoms): 796 to 1,583 s each on 16 vCPUs (Intel Xeon)."]}